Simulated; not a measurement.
{"formula": "TlTcH2Br8", "space_group": "C2/m", "property": "relaxed structure and formation energy", "method": {"name": "r²SCAN+rVV10", "program": "our DFT code", "known_error": "On molecular and organic crystals with hydrogen in our tests, none with a Hubbard U, it put 14 formation energies 0.1 eV per atom below their measured enthalpies, and made volumes 5% too small, on average. Its competing phases and elements may have used any of our builds. Put on one zero, their energies agreed within 0.13 meV per atom in nine of ten, but about one magnetic run in fifty ended in another state."}, "notes": ["The values with spin–orbit coupling rest on a further run, with no atom moved and the spins started along c. All the others leave it out. In our tests on six compounds, our DFT code and VASP differed by 0.01 eV per atom on average in the coupling's effect on the formation energy.", "The hull is built from a list of measured and predicted phases of these elements, in the same method. Most of those were relaxed by a learned potential and then loosely by DFT, which in a few left the potential's cell as it was.", "In our tests the cohesive energies of 22 transition metals missed by 0.4 eV per atom on average, and a compound carries its elements' errors in proportion.", "Without spin–orbit coupling, which lowers free atoms of Tl, Pb, Bi and Po, the cohesive energy is too high.", "The density takes Tc's mass number as 98.", "A label such as Br1 counts that element's sites, in the structure's order.", "Through its 6 Br, Tl shares edges with 2 Tc. Through its 6 Br, Tc shares edges with 2 Tl.", "Our list of phases has no other structure of this formula, so none was compared.", "Technetium has no stable isotope, so this crystal is radioactive.", "Its gap is called direct or indirect in the zone of the magnetic cell, which is twice as large as the crystal's primitive cell and folds its bands.", "Without a U, the gap in r²SCAN+rVV10 of a compound with moments on an open d shell can be several times too narrow.", "r²SCAN+rVV10 can choose the wrong magnetic order, or give one to a crystal that really has none."], "structure": {"cell": {"a": 10.541, "b": 7.883, "c": 7.901, "beta": 92.98}, "sites": [["Tl", "2a", 0, 0, 0], ["Tc", "2c", 0, 0, 0.5], ["H", "4i", 0.2679, 0, 0.7872], ["Br", "4i", 0.2384, 0, 0.5217], ["Br", "4i", 0.2898, 0, 0.9766], ["Br", "8j", 0.0023, 0.2267, 0.2782]], "relaxed_in": "r²SCAN+rVV10", "before_relaxation": {"source": "a calculated one from the Alexandria database", "space_group": "P-1", "cell": {"a": 6.752, "b": 7.227, "c": 8.129, "alpha": 89.01, "beta": 88.76, "gamma": 86.32}, "sites": [["Tl", "1a", 0, 0, 0], ["Tc", "1b", 0, 0, 0.5], ["H", "2i", 0.2532, 0.303, 0.2238], ["Br", "2i", 0.2047, 0.8294, 0.281], ["Br", "2i", 0.2202, 0.2701, 0.4745], ["Br", "2i", 0.224, 0.8549, 0.7168], ["Br", "2i", 0.2786, 0.3261, 0.0381]]}}, "values": {"formation_energy_eV_per_atom": -0.488, "energy_above_hull_meV_per_atom": 25, "cohesive_energy_eV_per_atom": 2.62, "band_gap_eV": 0.61, "gap_is_direct": false, "least_direct_gap_eV": 0.71, "density_g_per_cm3": 4.78, "volume_Å3_per_atom": 27.32, "magnetic_order": "antiferromagnetic", "kind_of_order_is_decided_in_this_method": true, "net_moment_μB_per_formula_unit": 0.0, "formation_energy_with_spin_orbit_eV_per_atom": -0.478, "band_gap_with_spin_orbit_eV": 0.62, "dimensions_of_bonding": 1, "is_polar": false, "nearest_neighbours_Å": {"H–Br": 1.5, "Tc–Br": 2.5, "Tl–Br": 2.83}, "neighbours": {"Tl": "6 Br (4 at 2.83 and 2 at 3.07 Å) [TlBr₆ octahedron, angles 78 to 102°]", "Tc": "6 Br (4 at 2.50 and 2 at 2.51 Å) [TcBr₆ octahedron]", "H": "1 Br at 1.50 Å, facing 1 Br at 2.10 Å (Br–H···Br 180°)", "Br1": "1 H at 2.10 Å (bonded to another atom) and 1 Tc at 2.51 Å", "Br2": "1 H at 1.50 Å and 1 Tl at 3.07 Å", "Br3": "1 Tc at 2.50 Å and 1 Tl at 2.83 Å (Tc–Br–Tl 95°)"}, "shortest_distances_of_other_pairs_Å": {"Tl–Tc": 3.95}, "lowest_mixture_of_other_formulas": [{"formula": "HBr", "space_group": "Cmc2_1", "share_of_atoms": 0.333, "formation_energy_eV_per_atom": -0.264, "structure_is_from": "the Materials Project"}, {"formula": "TcBr4", "space_group": "Pbca", "share_of_atoms": 0.312, "formation_energy_eV_per_atom": -0.566, "structure_is_from": "the Materials Project"}, {"formula": "Tl2TcBr6", "space_group": "Fm-3m", "share_of_atoms": 0.188, "formation_energy_eV_per_atom": -0.815, "structure_is_from": "OQMD"}, {"formula": "TlBr3", "space_group": "C2/m", "share_of_atoms": 0.167, "formation_energy_eV_per_atom": -0.577, "structure_is_by_analogy": true}], "energy_above_that_mixture_meV_per_atom": 25}, "notes_on_the_results": {"notes": ["DFT reaches this structure both by itself and after a learned potential has taken the relaxation's first steps. No distortion of lower symmetry was looked for, except any that an order of spins or orbitals brings, so the crystal may be unstable against one.", "The crystal's relaxation began in space group P-1 with 12 atoms in the primitive cell, and ended within 0.03 Å of the higher symmetry of space group C2/m.", "The strongest bonds, judged by their lengths, form chains, and the shortest contact between those is H–Br at 3.30 Å. Between atoms other than H it is Br–Br at 3.74 Å.", "The formation energy is relative to hcp Tl, hcp Tc, H₂ molecules and solid Br₂."]}, "run_times": {"relaxation_and_ground_state": ["The learned potential PET-MAD, first guess at the structure, which DFT may not use (12 atoms): 17 s on 4 vCPUs (AMD EPYC).", "Our DFT code, r²SCAN+rVV10 single point, 18 runs: from 5 s (12 atoms, 36 k-points, spin-polarised) to 31 s (24 atoms, 60 k-points, spin-polarised, light settings) on 16 vCPUs, summing to 3.5 min.", "Our DFT code, r²SCAN+rVV10 relaxation, 9 runs (spin-polarised): from 7 s (12 atoms, 48 k-points, 2 steps) to 58 s (24 atoms, 36 k-points, 9 steps) on 16 vCPUs, summing to 4.3 min.", "Our DFT code, r²SCAN+rVV10 single point with band energies, 4 runs (24 atoms, spin-polarised): from 21 s (24 k-points, bands at 17 k-points) to 65 s (72 k-points, bands at 45 k-points) on 16 vCPUs, summing to 2.9 min.", "Our DFT code, r²SCAN+rVV10+SOC single point with band energies (24 atoms, 24 k-points, bands at 17 k-points): 56 s on 16 vCPUs (Intel Xeon).", "Together these used 3.1 vCPU-hours."]}}